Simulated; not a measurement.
{"formula": "Sc4MgPd5", "space_group": "P4/mmm", "property": "surface energy and work function", "of": {"face": "(0 0 1)", "terminations": ["Mg, with Pd at 1.56 Å beneath it as cut", "Pd, with Sc at 1.59 Å beneath it as cut"]}, "method": {"name": "r²SCAN on a slab", "program": "dft", "known_error": "In our r²SCAN tests, work functions were 0.2 eV too low on average and up to 0.7 (37 faces of 16 crystals), and five elements' mean surface energies within 21% of measurement; compounds' are untested."}, "notes": ["The surface stress is rough: in our test on one face of a metal, it went from 0.8 to 1.9 N/m with the mesh and the thickness.", "The cut breaks 37.2 Mg–Pd (2.80 Å), 9.3 Pd–Pd (3.13 Å) and 9.3 Sc–Mg (3.15 Å) bonds per nm², for the two new faces together.", "The slab's two sides differ, so its energy and stress are their means, and any pair of numbers is in the order of the terminations.", "The slab is bare and stoichiometric. A learned potential (PET-OMat) chose its cut and starting positions, from which r²SCAN relaxed it, with its middle held. A reconstruction may have been missed, and no other thickness was tried."], "values": {"mean_surface_energy_J_per_m2": 1.31, "work_function_eV": [3.25, 4.48], "mean_tensile_surface_stress_averaged_over_directions_N_per_m": 0.8, "outer_atoms_move_out_from_slab_middle_A": [{"Mg": -0.07}, {"Pd": -0.17}]}, "structure": {"cell": {"a": 3.279, "c": 16.243}, "sites": [["Sc", "2g", 0, 0, 0.1939], ["Sc", "2g", 0, 0, 0.3978], ["Mg", "1a", 0, 0, 0], ["Pd", "1d", 0.5, 0.5, 0.5], ["Pd", "2h", 0.5, 0.5, 0.0962], ["Pd", "2h", 0.5, 0.5, 0.2954]], "relaxed_in": "r²SCAN", "starting_structure": "a calculated one from the Alexandria database", "slab": {"atoms": 10, "thickness_A": 16.2, "surface_cell": {"a": 3.28, "b": 3.28, "gamma": 90.0}}}, "ground_state": {"method": "r²SCAN", "program": "dft", "energy_above_hull_meV_per_atom": 0, "magnetic_order": "none"}, "run_times": {"this_property": ["The learned potential PET-OMat, first guess at the structure, which DFT may not use (10 atoms): 12 s on 4 vCPUs (AMD EPYC).", "The learned potential PET-OMat, screening and relaxations of candidate slabs, 4 runs (at most 112 atoms): from 25 s (1 face) to 3.0 min (15 faces) on 16 vCPUs (AMD EPYC), summing to 4.4 min.", "r²SCAN relaxation in a fixed cell, 3 runs (cell with vacuum): from 17 s (10 atoms, 121 k-points, 4 steps) to 2.0 min (40 atoms, 33 k-points, 5 steps) on 16 vCPUs (Intel Xeon), summing to 3.3 min.", "r²SCAN single point, 5 runs: from 13 s (10 atoms, 1,360 k-points) to 2.3 min (50 atoms, 48 k-points, cell with vacuum) on 16 vCPUs, summing to 5.2 min.", "r²SCAN single point (10 atoms, 289 k-points, cell with vacuum): 51 s on 4 vCPUs (AMD EPYC).", "Together these used 3.5 vCPU-hours.", "These runs were for 3 cuts of its faces together."]}}